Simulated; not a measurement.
{"formula": "Ta9VO25", "space_group": "I-4", "property": "lattice thermal conductivity", "of": {"temperature_K": 300}, "method": {"name": "the phonons' Boltzmann equation with three-phonon, four-phonon and isotope scattering, and wave-like tunnelling between branches, on forces from r²SCAN", "program": "The DFT code, phono3py 4.13 and FourPhonon 1.3, with our own scripts for the force constants", "known_error": "Our test against measurement left out runs that failed such a check."}, "notes": ["The crystal is taken as perfectly ordered, and any mixing of its elements on one kind of site, as in a solid solution, would usually lower the conductivity, and greatly if their masses differ widely.", "An element's sites are numbered in the order in which the structure lists them.", "Wavevectors q are in the reciprocal axes of the conventional cell.", "The values leave out spin–orbit coupling.", "The remaining notes are on the crystal's structure and ground state.", "In our tests on thirteen oxides of pentavalent V, the gap in r²SCAN was from 13% narrower than the measured one to 30% wider, and more often wider."], "caution": "Some of these results are doubtful; see the notes after them.", "values": {"conductivity_W_per_m_K": null}, "structure": {"cell": {"a": 15.734, "c": 3.828}, "sites": [["Ta", "2a", 0, 0, 0], ["Ta", "8g", 0.1033, 0.2201, 0.9984], ["Ta", "8g", 0.1184, 0.6764, 0.997], ["V", "2c", 0, 0.5, 0.25], ["O", "2b", 0, 0, 0.5], ["O", "8g", 0.0114, 0.7211, 0.9954], ["O", "8g", 0.052, 0.1157, 0], ["O", "8g", 0.0563, 0.4275, 0.4885], ["O", "8g", 0.1128, 0.2524, 0.4975], ["O", "8g", 0.1475, 0.6585, 0.5024], ["O", "8g", 0.1767, 0.7833, 0.0066]], "relaxed_in": "r²SCAN", "starting_structure": "a calculated one from the Materials Project"}, "ground_state": {"method": "r²SCAN", "program": "dft", "energy_above_hull_meV_per_atom": 0, "magnetic_order": "none"}, "notes_on_the_results": {"notes": ["The conductivity isn't settled, since the mesh of phonons is too coarse for it.", "The solution itself came to 4.88 W/(m K), as a mean over directions. That and the figures below may be far off, and count as no values. The force constants were fitted to the forces in 70 randomly displaced supercells, with Born charges found by perturbation theory with r²SCAN.", "By direction, the solution came to 3.74 W/(m K) in the plane of a and b, and 7.15 along c.", "The heat capacity is 2.30 MJ/(m³ K). In displacements as large as classical thermal motion's, the cubic forces are 14% of the harmonic ones. The strongest bonds set that figure, which says little of a loosely held atom. Over all the modes, most of which carry little heat, the phonons' widths are on average 2.5% of their frequencies. Four-phonon collisions make 10% of the scattering of those that carry the heat.", "Half of the heat is carried by phonons below 56 cm⁻¹, and nine tenths below 242, in a spectrum that reaches 1052. Half is carried by free paths of over 29 nm, in modes that hold 0.73% of the heat capacity. Half is carried by phonons that are faster than 2.9 km/s, and half by those that live longer than 11 ps. These medians follow whichever modes still carry the heat, so more scattering can raise them.", "By frequency, in steps of 50 cm⁻¹ from zero, the shares of the heat are 45, 27, 13, 3, 2, 2, 2 and 1%, with 5% above 400. By branch, counted from the lowest at each wavevector, the first 6 carry 23, 24, 4, 6, 2 and 2%, and the other 99 together 40%.", "These are the 8 modes with the largest shares of the heat on this mesh of 162 wavevectors, each with its number of equivalent wavevectors, its frequency, speed and lifetime, and their joint share: branch 2 at q = (1/3, 0, 0), ×4, 27 cm⁻¹, 5.6 km/s, 35 ps, 9.1%; branch 1 at q = (1/3, 0, 1/9), ×8, 35 cm⁻¹, 3.2 km/s, 30 ps, 5.4%; branch 1 at q = (1/3, 0, 0), ×4, 18 cm⁻¹, 2.4 km/s, 110 ps, 5.0%; branch 4 at q = (1/3, 0, 0), ×4, 46 cm⁻¹, 6.4 km/s, 14 ps, 4.8%; branch 2 at q = (1/3, 1/3, 0), ×4, 34 cm⁻¹, 5.0 km/s, 21 ps, 4.0%; branch 1 at q = (0, 0, 1/9), ×2, 27 cm⁻¹, 2.7 km/s, 77 ps, 3.5%; branch 2 at q = (0, 0, 1/9), ×2, 27 cm⁻¹, 2.7 km/s, 77 ps, 3.5%; branch 2 at q = (1/3, 0, 1/9), ×8, 43 cm⁻¹, 3.5 km/s, 14 ps, 3.2%. The modes nearest Γ also stand for the longer waves that the mesh misses, so their shares, and those of the lowest frequencies, depend on the mesh.", "It would be 13% higher without four-phonon scattering, the same with one isotope of each element, and 2% lower by relaxation times, which treat every collision as resisting the flow. Tunnelling between modes gives 16% of it, or 0.79 W/(m K), which is left out of the shares of the heat above. Our own correction for the longest sound waves, which phono3py's mesh samples poorly, gives 14% of the conductivity. In grains of 100 nm, whose walls scatter every phonon, it is 3.49 W/(m K), or 72% as much. Of the heat in those grains, tunnelling aside, half is carried below 87 cm⁻¹ and nine tenths below 318, and the lowest three branches carry 35%. With the bulk crystal's tunnelling, the conductivity within such a grain is 2.42 W/(m K) along a, 2.42 along b and 5.62 along c. Tunnelling isn't calculated again for the mean values without four-phonon scattering, with one isotope of each element and in grains, but is held at 0.79 W/(m K).", "By the fitted force constants, the lowest optical mode at Γ is 37 cm⁻¹, moving the atoms mostly along c, with 93% of its kinetic energy on Ta (84% on Ta1); and the lowest mode of the waves that double the cell, at q = (1/2, 1/2, 0), is 30 cm⁻¹, moving the atoms mostly along c, with 90% of its kinetic energy on Ta (72% on Ta1 and 13% on Ta2). Under 40 cm⁻¹ the fit can be off by tens of cm⁻¹, and can hide a weak instability.", "A separate calculation of its harmonic spectrum, by frozen waves, found no imaginary mode at its own wavevectors."]}, "run_times": {"this_property": ["Drawing of randomly displaced supercells: 3 s on 4 vCPUs (AMD EPYC).", "r²SCAN single point, 74 runs: from 9 s (175 atoms, 1 k-point) to 79 s (140 atoms, 4 k-points) on 16 vCPUs, summing to 34 min.", "r²SCAN DFPT permittivity and Born charges with their ground state (35 atoms, 24 k-points, further k-points of its own for the field's response): 47 s on 16 vCPUs (AMD EPYC).", "phono3py and FourPhonon, phonon Boltzmann transport with three-phonon scattering and randomly sampled four-phonon processes, after a fit of force constants to given forces (35 atoms, 162 three-phonon q-points): 15 min on 16 vCPUs (AMD EPYC).", "Together these used 13 vCPU-hours."]}}